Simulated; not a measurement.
{"formula": "Sr6P3O", "space_group": "Cmc2_1", "property": "plasma frequency and Fermi velocity", "method": {"name": "r²SCAN+rVV10", "program": "The DFT code and BoltzTraP2 26.3.1", "known_error": "In our tests on 28 metals, its plasma frequencies missed the measured ones by 13% in the median and were mostly too high, most of all in the magnets Fe and FeSn, at 1.7 and 2.6 times the measured."}, "notes": ["BoltzTraP2 interpolated the bands from 64 irreducible k-points. The sums over the Fermi surface are at 300 K, without spin–orbit coupling. The plasma frequency is Drude's, unscreened. All electrons are taken to have one mean free path λ, which isn't calculated. Correlations that make electrons heavier are left out.", "These are the figures of the magnetic order that is given, and can change much with that order.", "The remaining notes are on the crystal's structure and ground state.", "r²SCAN+rVV10 can give a metal moments that are too large, or that the real one lacks, and can choose the wrong order."], "caution": "The crystal's structure or ground state is in some doubt; see the notes after the results.", "structure": {"cell": {"a": 11.821, "b": 14.635, "c": 7.122}, "sites": [["Sr", "4a", 0, 0.0394, 0], ["Sr", "4a", 0, 0.2161, 0.4868], ["Sr", "8b", 0.1497, 0.2617, 1.0008], ["Sr", "8b", 0.1563, 0.4812, 0.4711], ["P", "4a", 0, 0.3839, 0.7532], ["P", "8b", 0.1821, 0.1061, 0.6987], ["O", "4a", 0, 0.1809, 0.1563]], "relaxed_in": "r²SCAN+rVV10", "starting_structure": "a calculated one from the Alexandria database"}, "values": {"plasma_frequency_eV": 1.41, "rms_fermi_velocity_1e5_m_per_s": 3.16, "resistivity_times_mean_free_path_1e-16_ohm_m2": 82.6, "lowest_plasma_frequency_eV": 1.1, "highest_plasma_frequency_eV": 1.75, "resistivity_times_mean_free_path_along_best_axis_1e-16_ohm_m2": 54.0, "resistivity_times_mean_free_path_along_worst_axis_1e-16_ohm_m2": 153, "spin_polarisation_of_current_percent": 38}, "ground_state": {"method": "r²SCAN+rVV10", "program": "dft", "energy_above_hull_meV_per_atom": 93, "magnetic_order": "ferromagnetic", "kind_of_order_is_decided_in_this_method": false}, "notes_on_the_results": {"notes": ["The plasma frequency is 1.75 eV along c, 1.32 along a and 1.10 along b, with a root mean square of 1.41.", "The resistivity times λ is 54.0 × 10⁻¹⁶ Ω m² along c, 88.7 along a and 153 along b, with a harmonic mean of 82.6.", "The mean plasma frequency is 1.17 eV for the majority spin and 0.79 eV for the minority spin, which add in squares. In these sums the two spins have 0.19 and 0.04 states per eV and atom, with root-mean-square velocities of 2.91 and 4.08 × 10⁵ m/s. With one relaxation time, the current's spin polarisation is 38%, in favour of the majority spin.", "The remaining notes are on the crystal's structure and ground state.", "The magnetic order is undecided, since a rougher run with opposed spins, which are slight within the atomic spheres, ended near or below parallel spins and wasn't followed up."]}, "run_times": {"this_property": ["r²SCAN+rVV10 single point with band energies, 3 runs (20 atoms, 180 k-points, spin-polarised): from 53 s (bands at 27 k-points) to 3.3 min (bands at 320 k-points) on 16 vCPUs (AMD EPYC), summing to 5.5 min.", "BoltzTraP2, band interpolation and Boltzmann transport, 2 runs (20 atoms, 11 bands): 3 s (27 irreducible k-points) and 4 s (64 irreducible k-points) on 4 vCPUs (AMD EPYC).", "Together these used 88 vCPU-minutes."]}}